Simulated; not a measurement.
{"material": "A free film of tetragonal (P4₂/nmc) HfO2 with (100) faces, 8 layers of cations thick, at its crystal's own lattice, with 1 × (NH3 taken up) on each face of the cell", "series": ["A free film of tetragonal (P4₂/nmc) HfO2 with (100) faces, 8 layers of cations thick, at its crystal's own lattice, with both faces ended alike. What changes is the ending.", "A free film of HfO2 with faces that come from the fluorite cube's {110}, 8 layers of cations thick, at its crystal's own lattice, with 1 × (NH3 taken up) on each face of the cell. What changes is the phase and its face.", "A free film of a compound in the phase tetragonal (P4₂/nmc) with (100) faces, 8 layers of cations thick, at its crystal's own lattice, with 1 × (NH3 taken up) on each face of the cell. What changes is the compound.", "A free film of tetragonal (P4₂/nmc) HfO2 with (100) faces, 8 layers of cations thick, at its crystal's own lattice, with n × (NH3 taken up) on each face of the cell. What changes is the number n."], "method": "Plane-wave PAW DFT in VASP 6.6.1, with static nuclei and a 600 eV cutoff, on a neutral periodic film of Hf16O32H6N2 with 14 Å of vacuum and a dipole correction. It was cut from the crystal's r²SCAN+rVV10 structure (indexed on a cell of 3.565, 3.565 and 5.157 Å at 90.0°, 90.0° and 90.0°), with a face of 5.157 × 7.131 Å at 90.0°. Energies are on a 2×1 k-mesh that is shifted off Γ. Levels are on a 2×2 one with Γ, which can miss a band's edge, and so are HSE06's energies, as differences from r²SCAN+rVV10's. One-shot HSE06 is HSE06's energy and levels on r²SCAN+rVV10's orbitals, without self-consistency. There is no vibrational energy, substrate or electrode. The learned potential PET-MAD, with an electrostatic term of ours, relaxed 483 arrangements of a face on 1 cut of the crystal, with the inside held, and then 89 whole films. It also relaxed 5 starts made from the forms that like films take at another thickness or strain, in a smaller cell or in a like compound. With steps from PET-MAD, r²SCAN+rVV10 relaxed 5 structures, and this is the lowest that keeps the phase. The others ended +0.06, +0.06, -0.17 and -0.65 eV from it. No larger cell was searched, and no other phase unless this film or a like one fell into it. Every atom was free, with no symmetry. The other functionals' values are single points on that structure and on its crystal's. By our own marks, a film keeps its phase if at most a twentieth of its middle layers' bonds break, as few are new, and as vectors they lie within 0.3 Å of the crystal's on average, and keep 40% of the differences between their lengths. A bond that moves by over 1.2 Å counts as broken.", "known_errors": ["r²SCAN+rVV10's adsorption energies of water, with no vibrations, against 10 heats measured on oxides' powders: 39% off on average (our mark is 25%), and 10 are too large in size; the changes between them are 59% off (mark 50%), and 26 of 33 go the right way. This missed our marks.", "r²SCAN+rVV10's adsorption energies of water and ammonia, with no vibrations, against 6 from thermal desorption off single faces of TiO2 and MgO: 24% off on average (our mark is 25%), and 5 are too large in size; the changes between them are 40% off (mark 50%), and 6 of 6 go the right way. This met our marks.", "r²SCAN+rVV10's surface energies with water, against 7 measured on powders: 62% off on average (our mark is 25%), and 0 are too large in size; the changes between them are 92% off (mark 50%), and 13 of 17 go the right way. This missed our marks.", "The crystals' ionisation energies in HSE06, one-shot or self-consistent, against 9 from photoemission on oxides and GaN: 7% off on average (our mark is 10%), and 3 are too large in size; the changes between them are 71% off (mark 50%), and 24 of 27 go the right way. This missed our marks.", "A search with twice the effort, from another seed, found a lower form, by over 0.02 J/m², in 3 of 34 films with an ending or moved ions that keep their phase. The largest gain was 0.09 J/m², or 8% of their mean surface energy.", "The records give the forms so found, but a film with no such start may have missed as much.", "With hydrogen on the faces, the levels depend on which of several nearly tied arrangements is lowest. In 33 of our first 94 watered films with several forms, those within 0.1 eV of each other differed by over 0.5 eV in the vacuum's step, and by up to 1.9 eV, or 30% of an ionisation energy.", "In PBEsol, Quantum ESPRESSO's energies for each area differ from VASP's by 1.1% on average, in 82 of our bare films.", "On average over the 348 of our bare HfO2 films that had both, one-shot HSE06 differs from self-consistent HSE06 by 0.3% in the energy for each area, +0.05 eV (+0.6%) in the ionisation energy and +0.13 eV (+2.5%) in the gap.", "Another code, our DFT code, with its own PAW files, puts the polar, antipolar and tetragonal crystals' r²SCAN+rVV10 energies over the monoclinic's within 2.1 meV per cation of VASP's, and within 3.5%."], "doubts": ["Some of these results are doubtful; see the notes after them."], "thickness_at_the_crystal's_density_nm": 1.43, "r²SCAN+rVV10_phase": "Of the 96 bonds that its middle has as cut, it has broken 2, and it has made 0 new. As vectors they lie 0.21 Å from the crystal's, and have 102% of the differences between their lengths. The coordination there is 6.5. So it keeps its phase. It is only metastable, as another film that was found lies 0.65 eV a cell (41 meV per cation) lower in r²SCAN+rVV10, at the same lattice. Of the 96 bonds that that one's middle has as cut, it has broken 12, and it has made 0 new. As vectors they lie 0.40 Å from the crystal's, and have 127% of the differences between their lengths. The coordination there is 6.4. So it has left its phase, as it was cut. Of the compound's crystals that we calculated, each turned and strained to fit, the nearest to its middle is tetragonal (P4₂/nmc), with the atoms a root-mean-square 0.22 Å off, and the next is cubic P-43m (the rhombohedral R3m phase before any strain), at 0.29 Å. That is no close fit.", "energies": {"about": "The film's energy over that of its crystal and the gases, for the area of its two faces, so it's their mean. The cell takes up 2 NH3, as free molecules at 0 K.", "surface_energy_J_per_m2": {"r²SCAN+rVV10": 1.224, "r²SCAN": 1.028, "PBEsol": 0.925, "LDA": 0.995, "one-shot HSE06": 0.929, "spread_as_percent_of_the_main_value": 24}, "the_compound's_usual_phase": "monoclinic (P2₁/c)", "the_film's_energy_over_that_phase's_crystal_and_the_gases_meV_per_cation": {"r²SCAN+rVV10": 478.8, "r²SCAN": 442.5, "PBEsol": 400.2, "LDA": 399.9, "one-shot HSE06": 421.9}, "its_own_crystal's_part_of_that_meV_per_cation": {"r²SCAN+rVV10": 127.8, "r²SCAN": 147.5, "PBEsol": 134.8, "LDA": 114.6, "one-shot HSE06": 155.5}, "coverage": "2.72 × (NH3 taken up) per nm²", "energy_of_the_change_from_the_bare_film_eV": {"for": "each (NH3 taken up)", "r²SCAN+rVV10": -0.96, "r²SCAN": -0.728, "PBEsol": -0.7, "LDA": -1.142, "one-shot HSE06": -0.568, "methods_agree_on_the_sign": "yes"}}, "r²SCAN+rVV10_stress": {"about": "The film's stress beyond its crystal's, as the mean of its two faces. It's positive where a face would shrink, and x is along the cell's first axis.", "surface_stress_N_per_m": {"xx": -2.9, "yy": 1.88, "xy": -1.27}}, "levels_eV": {"the_top's_vacuum_over_the_bottom's": {"r²SCAN+rVV10": 0.0, "r²SCAN": 0.0, "PBEsol": 0.0, "LDA": 0.0}, "about_the_edges": "Against the vacuum beside each face. The film's own edges are its last filled and first empty levels, wherever in the film they lie. The crystal's edges are those of the bulk, placed by the mean potential at the middle layers' cations, so they leave out surface states and confinement.", "the_film's_own_edges": {"r²SCAN+rVV10": {"top": {"ionisation_energy": 5.73, "electron_affinity": 1.46}, "bottom": {"ionisation_energy": 5.74, "electron_affinity": 1.46}, "gap": 4.28}, "one-shot HSE06": {"top": {"ionisation_energy": 6.41, "electron_affinity": 1.13}, "bottom": {"ionisation_energy": 6.41, "electron_affinity": 1.14}, "gap": 5.28}}, "the_crystal's_edges": {"r²SCAN+rVV10": {"top": {"ionisation_energy": 6.28, "electron_affinity": 1.1}, "bottom": {"ionisation_energy": 6.28, "electron_affinity": 1.11}, "gap": 5.17}, "one-shot HSE06": {"top": {"ionisation_energy": 6.99, "electron_affinity": 0.64}, "bottom": {"ionisation_energy": 6.99, "electron_affinity": 0.65}, "gap": 6.34}}}, "r²SCAN+rVV10_structure": {"about": "Coordinations are Hoppe's effective ones, with their weighted bond lengths. An anion's charge is Bader's, with its hydrogens'. A face's anions are those down to 1.2 Å under its outer layer of cations.", "space_group_within_0.05_A": "P-1", "its_cut_leaves_two_like_faces": true, "the_crystal": {"coordination": 6.8, "bond_A": 2.143, "bader_charge_e": 2.67, "anions": ["8 O on 4 cations at 2.21 Å, -1.34 e"]}, "layers_of_cations_from_the_top": {"coordination": [5.9, 6.9, 6.4, 6.6, 6.6, 6.4, 6.9, 5.9], "bond_A": [2.088, 2.15, 2.12, 2.133, 2.133, 2.12, 2.15, 2.088], "bader_charge_e": [2.6, 2.67, 2.66, 2.67, 2.67, 2.66, 2.67, 2.6]}, "spacings_between_them_A": [1.407, 2.073, 1.601, 1.969, 1.601, 2.073, 1.407], "their_changes_from_the_crystal's_percent": [-21.0, 16.3, -10.2, 10.4, -10.2, 16.3, -21.1], "each_face's_anions_and_any_foreign_ones_inside": {"top": ["1 NH2 on 1 cation at 2.10 Å, -0.61 e", "3 O on 3 cations at 2.10 Å, -1.30 e", "1 OH on 2 cations at 2.18 Å, -0.72 e"], "bottom": ["1 NH2 on 1 cation at 2.10 Å, -0.61 e", "3 O on 3 cations at 2.10 Å, -1.30 e", "1 OH on 2 cations at 2.18 Å, -0.72 e"]}, "cell_A": [[5.157, 0.0, 0.0], [0.0, 7.131, 0.0], [0.0, 0.0, 31.4]], "fractional_positions": {"H": "0.0340 0.1074 0.7769; 0.8461 0.2927 0.7747; 0.7548 0.0117 0.7266; 0.7463 0.7386 0.2733; 0.6545 0.4578 0.2252; 0.4665 0.6431 0.2231", "N": "0.9508 0.2014 0.7569; 0.5499 0.5490 0.2430", "O": "0.7421 0.9196 0.7033; 0.3192 0.5197 0.7032; 0.8381 0.5119 0.6998; 0.2483 0.0076 0.6952; 0.8412 0.2301 0.6477; 0.3522 0.2692 0.6431; 0.3504 0.7427 0.6396; 0.8457 0.7485 0.6383; 0.2366 0.0095 0.5886; 0.7028 0.4737 0.5880; 0.7326 0.0073 0.5858; 0.1956 0.5017 0.5793; 0.3210 0.7592 0.5299; 0.8103 0.7479 0.5288; 0.3036 0.2445 0.5275; 0.8078 0.2490 0.5275; 0.6937 0.5010 0.4725; 0.1978 0.5057 0.4725; 0.6912 0.0023 0.4711; 0.1805 0.9910 0.4701; 0.3058 0.2485 0.4207; 0.7687 0.7428 0.4142; 0.7986 0.2765 0.4120; 0.2647 0.7407 0.4114; 0.6557 0.0017 0.3617; 0.1509 0.0076 0.3604; 0.1489 0.4811 0.3568; 0.6599 0.5202 0.3523; 0.2529 0.7427 0.3048; 0.6632 0.2384 0.3002; 0.1821 0.2306 0.2968; 0.7590 0.8306 0.2967", "Hf": "0.0934 0.2836 0.6972; 0.0797 0.7489 0.6891; 0.5842 0.5042 0.6510; 0.5401 0.0074 0.6456; 0.0111 0.2528 0.5836; 0.0387 0.7616 0.5810; 0.5040 0.4968 0.5318; 0.5202 0.0069 0.5309; 0.9812 0.7433 0.4690; 0.9974 0.2533 0.4682; 0.4627 0.9886 0.4190; 0.4902 0.4973 0.4164; 0.9611 0.7428 0.3543; 0.9170 0.2461 0.3489; 0.4215 0.0014 0.3108; 0.4077 0.4666 0.3028"}}, "notes_on_the_results": {"doubts": ["Any faces with which it leaves its phase are passed over, so its faces needn't be those that it has at other thicknesses.", "No barrier towards the lower film was calculated, so this one may only rest on a shoulder on the way there.", "The bare film leaves this phase, so the energy of the change from it includes that, and is only rough. "]}, "run_times": ["a crystal's r²SCAN+rVV10 relaxation in VASP, with steps from PET-MAD, 6 runs (12 atoms): 264 to 519 s each on 8 vCPUs (AMD EPYC).", "a search of the faces with the learned potential PET-MAD, 5 runs (48 to 56 atoms): 226 to 568 s each on 16 vCPUs (AMD EPYC, Intel Xeon).", "a film's r²SCAN+rVV10 relaxation in VASP, with steps from PET-MAD, 13 runs (48 to 56 atoms): 348 to 2,227 s each on 16 vCPUs (AMD EPYC, Intel Xeon).", "relaxations with the learned potential PET-MAD, 4 runs (48 to 56 atoms): 42 to 108 s each on 8 vCPUs (AMD EPYC, Intel Xeon).", "a film's single points in VASP, in r²SCAN+rVV10, r²SCAN, PBEsol and the LDA, with Bader's charges by critic2, 2 runs (48 to 56 atoms): 603 to 1,064 s each on 16 vCPUs (AMD EPYC).", "a film's one-shot HSE06 single point in VASP, after one in r²SCAN+rVV10, 2 runs (48 to 56 atoms): 631 to 749 s each on 16 vCPUs (AMD EPYC).", "a crystal's single points in VASP, in r²SCAN+rVV10, r²SCAN, PBEsol and the LDA, with Bader's charges by critic2, 2 runs (12 atoms): 150 to 288 s each on 8 vCPUs (AMD EPYC).", "a crystal's one-shot HSE06 single point in VASP, after one in r²SCAN+rVV10, 3 runs (12 atoms): 135 to 212 s each on 8 vCPUs (AMD EPYC).", "a crystal's r²SCAN+rVV10 relaxation in VASP, with steps from PET-MAD, 3 runs (12 to 24 atoms): 415 to 482 s each on 16 vCPUs (AMD EPYC).", "a crystal's single points in VASP, in r²SCAN+rVV10, r²SCAN, PBEsol and the LDA, with Bader's charges by critic2 (12 atoms): 176 s on 16 vCPUs (AMD EPYC).", "a film's HSE06 single point in VASP, after one in r²SCAN+rVV10 (48 atoms): 2,950 s on 32 vCPUs (AMD EPYC).", "a crystal's HSE06 single point in VASP, after one in r²SCAN+rVV10 (12 atoms): 969 s on 32 vCPUs (AMD EPYC).", "a molecule's r²SCAN+rVV10 relaxation in VASP, and its single points in the other functionals (4 atoms): 344 s on 16 vCPUs (Intel Xeon)."]}